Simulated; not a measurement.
{"formula": "CoPt2", "space_group": "Pnma", "property": "relaxed structure and formation energy", "method": {"name": "r²SCAN", "program": "our DFT code", "known_error": "On magnetic metals in our tests, it missed measured formation enthalpies by 0.08 eV per atom and volumes by 2% on average. Its competing phases and elements may have used any of our builds. Put on one zero, their energies agreed within 0.13 meV per atom in nine of ten, but about one magnetic run in fifty ended in another state."}, "notes": ["A learned potential took the relaxation's first steps, and DFT finished it. No distortion of lower symmetry was looked for, except any that an order of spins or orbitals brings, so the crystal may be unstable against one.", "The hull is built from a list of measured and predicted phases of these elements, in the same method. Most of those were relaxed by a learned potential and then loosely by DFT, which in a few left the potential's cell as it was.", "In our tests the cohesive energies of 22 transition metals missed by 0.4 eV per atom on average, and a compound carries its elements' errors in proportion.", "The states at the Fermi level are averaged over about 0.1 eV.", "A label such as Pt1 counts that element's sites, in the structure's order.", "The formation energy is relative to ferromagnetic fcc Co (lower in r²SCAN than its usual form) and fcc Pt.", "r²SCAN puts the magnetic metals Cr, Fe and Co too low in energy beside many of their compounds, so one that has been made can seem unstable, most of all where that element is among its competing phases. In our tests, the formation energies of CoSb, Co₂P, Zr₂Co, HfCo₂, FeGe, FeSi and Cr₃Si lay about 0.1 to 0.2 eV per atom above measured ones, but those of Pt's alloys with Cr or Fe (CrPt₃, FePt, FePt₃ and Fe₃Pt) lay about as far below.", "r²SCAN can give a metal moments that are too large, or that the real one lacks, and can choose the wrong order."], "values": {"formation_energy_eV_per_atom": -0.129, "energy_above_hull_meV_per_atom": 23, "cohesive_energy_eV_per_atom": 5.49, "band_gap_eV": 0.0, "states_at_fermi_level_per_eV_per_atom": 0.64, "unenhanced_sommerfeld_coefficient_mJ_per_K2_per_mol_of_atoms": 1.51, "density_g_per_cm3": 17.58, "volume_Å3_per_atom": 14.14, "magnetic_order": "ferromagnetic", "kind_of_order_is_decided_in_this_method": true, "net_moment_μB_per_formula_unit": 2.79, "formation_energy_with_spin_orbit_eV_per_atom": -0.114, "band_gap_with_spin_orbit_eV": 0.0, "states_at_fermi_level_with_spin_orbit_per_eV_per_atom": 0.69, "dimensions_of_bonding": 3, "is_polar": false, "nearest_neighbours_Å": {"Co–Pt": 2.63}, "neighbours": {"Co": "10 Pt at 2.63 to 2.79 Å and 2 Co at 2.67 Å [cuboctahedron]", "Pt1": "5 Co (1 at 2.63, 2 at 2.67 and 2 at 2.79 Å) and 7 Pt at 2.69 to 2.77 Å [cuboctahedron]", "Pt2": "5 Co (1 at 2.67, 2 at 2.70 and 2 at 2.75 Å) and 7 Pt at 2.69 to 2.77 Å [cuboctahedron]"}, "lowest_mixture_of_other_formulas": [{"formula": "Co3Pt5", "space_group": "P4/mmm", "share_of_atoms": 0.727, "formation_energy_eV_per_atom": -0.149, "structure_is_from": "Alexandria"}, {"formula": "Co2Pt7", "space_group": "Fmmm", "share_of_atoms": 0.273, "formation_energy_eV_per_atom": -0.123, "structure_is_by_analogy": true}], "energy_above_that_mixture_meV_per_atom": 12}, "structure": {"cell": {"a": 5.425, "b": 3.839, "c": 8.146}, "sites": [["Co", "4c", 0.1209, 0.25, 0.0803], ["Pt", "4c", 0.1198, 0.25, 0.758], ["Pt", "4c", 0.1287, 0.25, 0.4181]], "relaxed_in": "r²SCAN", "before_relaxation": {"source": "a calculated one from the Open Quantum Materials Database", "space_group": "Pnma", "cell": {"a": 5.447, "b": 3.841, "c": 8.195}, "sites": [["Co", "4c", 0.1181, 0.25, 0.0778], ["Pt", "4c", 0.1186, 0.25, 0.7575], ["Pt", "4c", 0.1316, 0.25, 0.4191]]}}, "notes_on_the_results": {"notes": ["The values with spin–orbit coupling rest on a further run, with no atom moved and the spins started along c. All the others leave it out. In our tests on six compounds, our DFT code and VASP differed by 0.01 eV per atom on average in the coupling's effect on the formation energy. The coupling's change in the states at the Fermi level is only rough, above all near a band's edge, since its tetrahedra aren't corrected for the bands' curvature.", "The crystal lies 23 meV per atom above another structure of this formula, one from Alexandria in space group I4/mmm. That structure has a formation energy of −0.152 eV per atom and 14.0 Å³ per atom, and is listed with 3 atoms in its primitive cell. On its own mesh of k-points, that structure's gap is zero in r²SCAN.", "The search for the ground state has two passes, and its times and messages cover both. That descent is used where it ends clearly lower. The competing phases had no such descent, so a magnetic one may have a lower state too, which would raise the crystal against it.", "The filling of the orbitals can lower the symmetry, and so split sites and k-points that would be equivalent. The space group, polarity and names of k-points here are those of the structure with any slight distortion averaged out. To within 0.01 Å, the relaxed atoms themselves have the space group P2_1/c."]}, "run_times": {"relaxation_and_ground_state": ["The learned potential PET-OMat, first guess at the structure, which DFT may not use (12 atoms): 16 s on 4 vCPUs (AMD EPYC).", "Our DFT code, r²SCAN single point, 4 runs (12 atoms): from 12 s (48 k-points, spin-polarised) to 50 s (210 k-points, spin-polarised, light settings) on 4 vCPUs (AMD EPYC), summing to 2.1 min.", "Our DFT code, r²SCAN single point, 10 runs (spin-polarised): from 19 s to 72 s (both of those: 24 atoms, 120 k-points, light settings) on 16 vCPUs, summing to 6.4 min.", "Our DFT code, r²SCAN relaxation (12 atoms, 210 k-points, spin-polarised, 5 steps): 1.7 min on 16 vCPUs (AMD EPYC).", "Our DFT code, r²SCAN single point, 5 runs (12 atoms, spin-polarised, light settings): from 88 s (210 k-points) to 98 s (240 k-points) on 4 vCPUs (AMD EPYC), summing to 7.7 min.", "Our DFT code, r²SCAN single point, 4 runs (12 atoms, spin-polarised): from 38 s (256 k-points, light settings) to 81 s (210 k-points, light settings) on 16 vCPUs (AMD EPYC), summing to 4.5 min.", "Our DFT code, r²SCAN relaxation, 2 runs (spin-polarised): 46 s (24 atoms, 120 k-points, 6 steps) and 2.8 min (48 atoms, 72 k-points, 5 steps) on 16 vCPUs (AMD EPYC).", "Our DFT code, r²SCAN relaxation, 2 runs (12 atoms, 210 k-points, spin-polarised): 2.1 min (2 steps) and 4.2 min (6 steps) on 4 vCPUs (Intel Xeon).", "Our DFT code, r²SCAN relaxation, 5 runs (spin-polarised): from 2.0 min (12 atoms, 550 k-points, 3 steps) to 9.1 min (24 atoms, 280 k-points, 3 steps) on 16 vCPUs (Intel Xeon), summing to 28 min.", "Our DFT code, r²SCAN single point, 20 runs (light settings): from 64 s (12 atoms, 256 k-points, spin-polarised) to 11 min (24 atoms, 112 k-points, spin-polarised) on 4 vCPUs (Intel Xeon), summing to 82 min.", "Our DFT code, r²SCAN single point with band energies (12 atoms, 550 k-points, bands at 386 k-points, spin-polarised): 3.9 min on 4 vCPUs (Intel Xeon).", "Our DFT code, r²SCAN single point with density of states (12 atoms, 108 k-points, 864-point k-mesh for the density of states, spin-polarised): 75 s on 4 vCPUs (Intel Xeon).", "Our DFT code, r²SCAN+SOC single point with density of states (12 atoms, 108 k-points, 864-point k-mesh for the density of states): 2.5 min on 16 vCPUs (Intel Xeon).", "Together these used 19 vCPU-hours."]}}